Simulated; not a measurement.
{"formula": "Tl2RhF6", "space_group": "P-3m1", "property": "magnetic ground state among collinear orders", "method": {"name": "r²SCAN", "program": "dft", "known_error": "On insulators without a U in our tests, it told rightly whether a magnet has a net moment or is an antiferromagnet in 124 of 135, missed measured ordered moments by 0.4 μB on average, and gave an order to 9 of 22 that really have none. Its competing phases and elements may have used any of our builds. Put on one zero, their energies agreed within 0.13 meV per atom in nine of ten, but about one magnetic run in fifty ended in another state."}, "notes": ["The moments are spins alone, and a site's is that within a sphere whose radius is about 0.4 of its atom's shortest bond. That holds only a third to three quarters of a 4d or 5d ion's spin.", "The values with spin–orbit coupling rest on a further run, with no atom moved and the spins started along c. All the others leave it out.", "With spin–orbit coupling a gap in r²SCAN is usually too narrow, so it needn't be nearer the real one than the gap without.", "The magnetic orders were compared without spin–orbit coupling, which is strong on Rh, and can change which is lowest."], "caution": "Some of these results are doubtful; see the notes after them.", "values": {"magnetic_order": "antiferromagnetic", "kind_of_order_is_decided_in_this_method": true, "net_moment_μB_per_formula_unit": 0.0, "site_moments_μB": {"Rh": [0.58, -0.58], "F": [0.04, -0.04]}, "with_spin_orbit": {"sizes_of_spin_moments_μB": {"Rh": 0.49}}, "without_it_on_the_same_k_points": {"sizes_of_spin_moments_μB": {"Rh": 0.58}}, "list_of_orders": [{"order": "the ground state's order (spins opposed in all of the Rh–Rh pairs at 4.76 Å and none at 5.93 Å)", "energy_meV_per_magnetic_atom": -3.1}, {"order": "spins opposed in all of the Rh–Rh pairs at 4.76 Å and 2/3 at 5.93 Å", "energy_meV_per_magnetic_atom": -3.1}, {"order": "parallel spins", "energy_meV_per_magnetic_atom": 0}, {"order": "spins opposed in none of the Rh–Rh pairs at 4.76 Å and 2/3 at 5.93 Å", "energy_meV_per_magnetic_atom": 0.5}]}, "structure": {"cell": {"a": 5.925, "c": 4.761}, "sites": [["Tl", "2d", "1/3", "2/3", 0.295], ["Rh", "1a", 0, 0, 0], ["F", "6i", 0.1563, 0.8437, 0.7765]], "relaxed_in": "r²SCAN", "starting_structure": "a calculated one from the Open Quantum Materials Database"}, "ground_state": {"method": "r²SCAN", "program": "dft", "energy_above_hull_meV_per_atom": 10}, "notes_on_the_results": {"notes": ["By their coarse meshes of k-points, the list's energies can be several meV off.", "Spins are opposed in all of the Rh–Rh pairs at 4.76 Å and in none at 5.93 Å. The spins form alternating (001) layers, 4.8 Å apart.", "This is the lowest state found from five collinear starts. The list's distances and energies, per Rh, are from rougher runs with fewer k-points, on the structure relaxed from parallel spins. With the full k-points, and relaxed only where that promised a gain, this state lies 3.1 meV per Rh below parallel spins. Relaxing this order promised next to no gain, so its structure is the one to which the parallel start relaxed. The list leaves out the state without moments, which lies at +172.", "Without a U, the gap in r²SCAN of a compound with moments on an open d shell can be several times too narrow."]}}